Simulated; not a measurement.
{"formula": "AuF2", "space_group": "I4/mcm", "property": "orbital make-up of the electronic states", "method": {"name": "r²SCAN, with Löwdin's projections of the states", "program": "our DFT code", "known_error": "In our tests on 61 crystals, our DFT code and VASP agreed within 0.05 eV on a centre and 1 point on a share nine times in ten, but another choice of orbitals often changes a share by 10 to 60% of itself, and typically moves a centre by 0.1 eV, or by 0.3 for an early metal's d and 0.7 for a metal's p."}, "notes": ["Our DFT code projects the states on free atoms' orbitals, made orthogonal by Löwdin's method, and our own script averages over energy, so counts and shares are approximate.", "A shell's centre is the mean energy of the middle 80% of its filled states, over all its element's atoms, and its marks are the means around their 10% and 90% points. Its count includes its share of the bonds, so a formally empty shell has one too.", "What a shell has below the lowest energy that is counted, as in the 2s bands of N, O and F, is left out, so its count can be short.", "Energies are from the valence-band top, and states are counted down to −12 eV. A shell may have gaps between its marks, so its centre is a mean and needn't be a level. Weight in a distant band can pull a mark far out, and the centre too.", "The shares of the highest filled and the lowest empty state are means over any states that are degenerate with them. Those within 0.3 eV can differ, since a flatter band nearby can outweigh that state.", "The rest of the states lies in shells that aren't named, such as most elements' outer s, or in no orbital, as between the atoms. Most metals' empty p shells aren't projected on, so their neighbours' counts and shares take in part of that weight.", "These states are calculated without spin–orbit coupling, which would split Au 5d.", "The remaining notes are on the crystal's structure and ground state.", "With spin–orbit coupling a gap in r²SCAN is usually too narrow, so it needn't be nearer the real one than the gap without."], "caution": "The crystal's structure or ground state is in some doubt; see the notes after the results.", "values": {"filled_shells": {"Au 5d": {"electrons_per_atom": 9.3, "centre_eV": -2.29, "lower_mark_eV": -6.6, "upper_mark_eV": -0.4}, "F 2p": {"electrons_per_atom": 5.6, "centre_eV": -4.78, "lower_mark_eV": -7.1, "upper_mark_eV": -2.3}}, "shares_within_0.3_eV_of_the_valence_band_top_percent": {"Au 5d": 80, "F 2p": 19, "the rest": 1}, "shares_within_0.3_eV_of_the_conduction_band_bottom_percent": {"Au 5d": 52, "F 2p": 40, "the rest": 8}, "shares_of_the_highest_filled_state_percent": {"Au 5d": 77, "F 2p": 23}, "shares_of_the_lowest_empty_state_percent": {"Au 5d": 54, "F 2p": 42, "the rest": 4}}, "structure": {"cell": {"a": 5.772, "c": 10.835}, "sites": [["Au", "4a", 0, 0, 0.25], ["Au", "4d", 0, 0.5, 0], ["F", "16l", 0.1706, 0.6706, 0.1276]], "relaxed_in": "r²SCAN", "starting_structure": "a calculated one from the Alexandria database"}, "ground_state": {"method": "r²SCAN", "program": "our DFT code", "energy_above_hull_meV_per_atom": 82, "magnetic_order": "none"}, "notes_on_the_results": {"notes": ["The remaining notes are on the crystal's structure and ground state.", "Another structure of this formula, one built by analogy with a form of AgF₂, in space group Cmce, lies 20 meV per atom below the crystal.", "In our tests on compounds of Rh, Ir, Pd, Pt or Au with oxygen or a halogen, so narrow a gap in r²SCAN was typically 45 to 65% narrower than HSE06's, which may itself be too wide."]}, "run_times": {"this_property": ["Our DFT code, r²SCAN single point with density of states (12 atoms, 6×6×6 k-mesh, 11×11×11 k-mesh for the density of states): 12 s on 16 vCPUs (Intel Xeon)."]}}